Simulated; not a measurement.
{"formula": "SrCuO2", "space_group": "Cmcm", "property": "relaxed structure and formation energy", "method": {"name": "r²SCAN", "program": "dft", "known_error": "On oxides and halides in our tests, it missed measured formation enthalpies by 0.07 eV per atom and volumes by 1% on average. Its competing phases and elements may have used one too. Put on one zero, their energies agreed within 0.13 meV per atom in nine of ten, but about one magnetic run in fifty ended in another state."}, "notes": ["A learned potential took the relaxation's first steps, and DFT finished it. No distortion of lower symmetry was looked for, except any that an order of spins or orbitals brings, so the crystal may be unstable against one.", "The hull is built from a list of measured and predicted phases of these elements, in the same method. Most of those were relaxed by a learned potential and then loosely by DFT, which in a few left the potential's cell as it was.", "In our tests the cohesive energies of 22 transition metals missed by 0.4 eV per atom on average, and a compound carries its elements' errors in proportion.", "A label such as O1 counts that element's sites, in the structure's order.", "The formation energy is relative to fcc Sr (ferromagnetic in r²SCAN, unlike the real metal; the moments lower that metal by about 8 meV per Sr atom), fcc Cu and O₂ molecules.", "Its gap is called direct or indirect in the zone of the magnetic cell, which is twice as large as the crystal's primitive cell and folds its bands.", "r²SCAN can choose the wrong magnetic order, or give one to a crystal that really has none."], "caution": "Some of these results are doubtful; see the notes after them.", "values": {"formation_energy_eV_per_atom": -1.941, "energy_above_hull_meV_per_atom": 0, "cohesive_energy_eV_per_atom": 4.78, "band_gap_eV": 1.12, "gap_is_direct": false, "least_direct_gap_eV": 1.14, "density_g_per_cm3": 5.34, "volume_Å3_per_atom": 14.25, "magnetic_order": "antiferromagnetic", "kind_of_order_is_decided_in_this_method": true, "net_moment_μB_per_formula_unit": 0.0, "dimensions_of_bonding": 3, "is_polar": false, "nearest_neighbours_Å": {"Cu–O": 1.9, "Sr–O": 2.48}, "neighbours": {"Sr": "7 O (1 at 2.48, 2 at 2.56 and 4 at 2.66 Å)", "Cu": "4 O (2 at 1.90 and 2 at 1.96 Å) [CuO₄ square]", "O1": "1 Cu at 1.90 Å and 5 Sr (1 at 2.48 and 4 at 2.66 Å)", "O2": "3 Cu (1 at 1.90 and 2 at 1.96 Å) and 2 Sr at 2.56 Å"}, "shortest_distances_of_other_pairs_Å": {"Cu–Cu": 2.8, "Sr–Cu": 3.17, "Sr–Sr": 3.59}, "lowest_mixture_of_other_formulas": [{"formula": "Sr2Cu3O5", "space_group": "Cmmm", "share_of_atoms": 0.625, "formation_energy_eV_per_atom": -1.699, "structure_is_from": "the Materials Project"}, {"formula": "Sr2CuO3", "space_group": "Immm", "share_of_atoms": 0.375, "formation_energy_eV_per_atom": -2.317, "structure_is_from": "the Materials Project"}], "energy_above_that_mixture_meV_per_atom": -10}, "measured": ["The measured optical gap is about 1.42 eV, for light polarised along the Cu–O chains, at 300 K, by optical absorption and photoreflectance, on a single crystal, taken here to be of the form with space group Cmcm (Popović et al., arXiv:cond-mat/0101302, 2001).", "The measured highest infrared-active phonon that isn't an LO mode is 580 cm⁻¹, at room temperature, by infrared reflectivity, on a single crystal (Popović et al., arXiv:cond-mat/0010221, 2000).", "Measured: band gap 1.42 eV (single crystal, 300 K, polarized absorption).", "Measured: density 5.32 g/cm³ (single crystal, X-ray density)."], "structure": {"cell": {"a": 3.591, "b": 16.225, "c": 3.913}, "sites": [["Sr", "4c", 0, 0.168, 0.25], ["Cu", "4c", 0, 0.4385, 0.25], ["O", "4c", 0, 0.3211, 0.25], ["O", "4c", 0, 0.5554, 0.25]], "relaxed_in": "r²SCAN", "before_relaxation": {"source": "a calculated one from the Materials Project", "space_group": "Cmcm", "cell": {"a": 3.595, "b": 16.203, "c": 3.921}, "sites": [["Sr", "4c", 0, 0.1674, 0.25], ["Cu", "4c", 0, 0.4371, 0.25], ["O", "4c", 0, 0.3204, 0.25], ["O", "4c", 0, 0.5539, 0.25]]}}, "notes_on_the_results": {"notes": ["Through its 7 O, Sr shares faces with 2 Sr, edges with 6 Sr and 4 Cu, and corners with 4 Sr and 3 Cu. Through its 4 O, Cu shares edges with 4 Sr and 2 Cu, and corners with 3 Sr and 2 Cu (Cu–O–Cu 174°).", "Another structure of this formula, one from the Materials Project in space group P4/mmm, lies 9 meV per atom above the crystal.", "The relaxed crystal is itself among the listed phases, one from the Materials Project, and the Materials Project or the COD lists a sample in its space group.", "Without a U, the gap in r²SCAN of a compound with moments on an open d shell can be several times too narrow."]}, "run_times": {"relaxation_and_ground_state": ["r²SCAN single point, 8 runs (8 atoms): from 6 s (240 k-points, light settings) to 42 s (280 k-points, spin-polarised, light settings) on 4 vCPUs, summing to 2.2 min.", "r²SCAN single point, 7 runs (16 atoms, spin-polarised): from 4 s (140 k-points, light settings) to 11 s (196 k-points) on 16 vCPUs (AMD EPYC), summing to 41 s.", "r²SCAN relaxation (8 atoms, 384 k-points, 5 steps): 11 s on 4 vCPUs (AMD EPYC 9R45).", "r²SCAN relaxation, 4 runs (spin-polarised): from 7 s to 15 s (both of those: 8 atoms, 384 k-points, 5 steps) on 16 vCPUs (AMD EPYC), summing to 37 s.", "r²SCAN single point with band energies, 4 runs (16 atoms, 196 k-points, spin-polarised): from 17 s (bands at 15 k-points) to 34 s (bands at 191 k-points) on 16 vCPUs (AMD EPYC), summing to 90 s.", "Together these used 55 vCPU-minutes."]}}